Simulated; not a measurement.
{"series": "Crystals of M2(tBu)4(CH5N2)2 (tBu is C[C-](C)C; CH5N2 is C[N-]N)", "what_changes": "the metal M, or the crystal's form", "about": "These values are gathered from the members' own records, and the series may have further members that aren't given here. A pair of members is compared in the methods that have both. The methods disagree on it if two put it in opposite orders, each by more than any stated margin, and it's otherwise too close to tell if one is within that margin. Signs are counted likewise. A percentage is null where the mean size is within the margin. Agreement between methods doesn't show that they're right.", "quantities": [{"quantity": "the static energy of sublimation, in kJ/mol", "methods_and_checks": ["Plane-wave PAW DFT in VASP 6.6.1, at 520 eV, without spin–orbit coupling. rev-vdW-DF2 relaxed the crystal, with its cell and in its starting symmetry unless a mode at Γ proved clearly unstable, and the free molecule. r²SCAN-D4, r²SCAN+rVV10 and, in all but the dearest crystals, PBE0-D4 are single points on those structures. The compound is taken to stay this crystal and to evaporate whole: melting, other crystal forms, the loss of a ligand and decomposition weren't calculated, so a value doesn't show that it can be sublimed. In a check against measurements, rev-vdW-DF2 met our marks for enthalpies and temperatures, but missed our mark for changes between like compounds. They're mostly halides, carbonyls, cyclopentadienyls and β-diketonates, with no amide or alkoxide. Some vibrations, single points and gases' shapes were redone after its first scores. On 69 measured crystals the enthalpy's mean error was 13% in rev-vdW-DF2, 13% in r²SCAN-D4, 19% in r²SCAN+rVV10 and 11% in PBE0-D4, with biases of +8%, +3%, +17% and +3%. Part of that is the measurements', as two of one compound differ by 13% on average, in the 39 that have several. In rev-vdW-DF2 the change between 92 like pairs was off by 14 kJ/mol (81% of its mean size), with the right sign in 40 of the 53 changes of 10 kJ/mol or more. On 29, the kelvins at which a measured pressure is reached were off by 8%, 12%, 8% and 12%, in that order of methods, and the pressures by a mean 1.0, 1.6, 1.0 and 1.7 powers of ten. For the 16 metal-organics, hypothetical packings included, log10 of the calculated pressure over the measured one averaged +1.2, +1.9, +0.1 and +2.4, and 9 M(acac)3's entropies of sublimation were 12 to 20% too high, which r²SCAN+rVV10's high enthalpies offset. Hypothetical packings were off by 24% in 25 enthalpies and 15% in 6 temperatures, in rev-vdW-DF2. The worst temperature, ZrBr4's, was off by -44%."], "members": [{"member": "Al2(tBu)4(CH5N2)2 in P2_1/c, COD 4301209", "rev-vdW-DF2": 133.9, "r²SCAN-D4": 116.1, "r²SCAN+rVV10": 137.1, "PBE0-D4": 104.0}, {"member": "Ga2(tBu)4(CH5N2)2 in P2_1/c, hypothetical, packed as its analogue in COD 4301209", "rev-vdW-DF2": 131.0, "r²SCAN-D4": 118.0, "r²SCAN+rVV10": 136.5, "PBE0-D4": 107.4}], "agreement": {"margin": 2.0, "all methods": {"on_each_member's_sign": {"agree": 2, "disagree": 0}, "on_each_pair's_order": {"agree": 0, "disagree": 1}}, "r²SCAN-D4 against rev-vdW-DF2": {"on_each_member's_sign": {"agree": 2, "disagree": 0}, "on_each_pair's_order": {"agree": 0, "disagree": 0, "too_close_to_tell": 1}, "mean_difference": -15.4, "mean_absolute_difference_as_percent_of_the_mean_size": 11.6, "mean_absolute_difference_in_changes_between_members_as_percent_of_their_mean_size": 165.5}, "r²SCAN+rVV10 against rev-vdW-DF2": {"on_each_member's_sign": {"agree": 2, "disagree": 0}, "on_each_pair's_order": {"agree": 0, "disagree": 0, "too_close_to_tell": 1}, "mean_difference": 4.35, "mean_absolute_difference_as_percent_of_the_mean_size": 3.3, "mean_absolute_difference_in_changes_between_members_as_percent_of_their_mean_size": 79.3}, "PBE0-D4 against rev-vdW-DF2": {"on_each_member's_sign": {"agree": 2, "disagree": 0}, "on_each_pair's_order": {"agree": 0, "disagree": 1}, "mean_difference": -26.8, "mean_absolute_difference_as_percent_of_the_mean_size": 20.2, "mean_absolute_difference_in_changes_between_members_as_percent_of_their_mean_size": 217.2}}}]}